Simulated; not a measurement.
{"step": "N2H4* → 2 NH2*", "covered_by": "O*, 12 in the cell, or 8.9 a nm²", "face": "Ru(10-15)", "about": "Part of a network of reactions for the thermal atomic layer deposition of Ru on itself. The slab was cut from the crystal at rev-vdW-DF2's lattice (a = 2.711, c = 4.276 Å), and is 7.2 Å thick, with its lowest 50% of atoms held. It has narrow (0001) terraces, between steps of both close-packed sorts. In rev-vdW-DF2's tests of this slab with Cl, CO and an adatom, a finer k-mesh than the energies' moved an energy of adsorption by up to 0.01 eV (0.6%), a wider cell (where the site was the same) by 0.01 eV (0.6%), and more held layers by 0.13 eV (7.0%), where the percentages are of those energies' mean size.", "method": "Plane-wave PAW DFT in our DFT code. rev-vdW-DF2 made the structures and vibrations, from starts that learned potentials proposed, and r²SCAN+rVV10, optB88-vdW and RPBE are single points on those structures. optB88-vdW is close kin to rev-vdW-DF2, so their agreement shows little. RPBE has no dispersion, so it binds large fragments too weakly, to the slab and to each other. A star marks what is adsorbed. Energies are electronic, with no zero-point energy unless they say so. PET-MAD ran with D3 dispersion. The slab is Ru80, with its lowest 40 atoms held, in a cell of 1.35 nm² by 22.5 Å, with a dipole correction. Its k-mesh is 2×2 shifted for structures and 3×3 for energies, which are extrapolated from a Gaussian smearing of 0.2 eV. Each energy had a search for lower electronic states. rev-vdW-DF2's also tested for a magnet, and the other methods have spin only where it found one. In a bond or a structure the slab's atoms are marked (s) and the layer's (l), and z is from the slab's highest atom under the layer alone. Atoms count as bonded within 1.22 times the sum of their covalent radii plus 0.1 Å, and hollows of different stacking aren't told apart. Wavenumbers are with the slab held still, so by the reduced mass the stretch of a bond to one of its atoms is too low, by up to about half where that atom is much the lighter. The layer is held still too, so the stretch of a heavy atom's bond to one of its light atoms can be several times too low. The layer's copies are spectators, and whatever the equation names is added to them. Every structure has that same count, which stay whole on the slab but are arranged anew, and its energy is taken against the layer alone, as its own search arranged it, which needn't be the lowest way. What is added can squeeze the spectators into the rest of a small cell, which can cost more than on a wide face at this coverage. Only a metal atom that is added, bare or in a complex, may bond to spectators, and not if one of its ligands is their like. Any other bond to one counts as another species, and so as another step. Whether such a layer would form, or last at a process's temperature, isn't tested here. Each reactant and product is at its lowest found, in a cell of its own with the whole layer.", "the_layer_alone_in_rev-vdW-DF2": {"copies_by_their_bonds": {"O to 3 Ru": 8, "O to 2 Ru": 4}}, "search": "The learned potential PET-MAD began 18 scans and 40 guesses with the bonds half made, tried tops in 112 further arrangements of the spectators, and refined the lowest. DFT tried 2 of its lowest paths, and a lower one may exist. Moves between sites, of the spectators too, are taken to be faster than the step.", "known_errors": ["Against 15 barriers of small molecules on Ru, Rh, Ir and NiAl, derived from measurements (three are those of functionals that match molecular beams, one of them RPBE), the mean absolute error was 0.41 eV (46% of the mean size) in rev-vdW-DF2, 0.50 (55%) in r²SCAN+rVV10, 0.35 (39%) in optB88-vdW and 0.16 (18%) in RPBE. On average rev-vdW-DF2 put the 7 from the gas 0.56 eV (77%) too low, the 5 splittings on the surface 0.29 eV (31%) too low and the 3 recombinations 0.28 eV (22%) too high. In rev-vdW-DF2, 29 differences between them of over 0.2 eV (0.87 on average) were 58% off, and 86% had the right sign. So rev-vdW-DF2 missed our pass mark (0.2 eV and 25%, with differences under 50% off and 85% right in sign). RPBE met it. Trends between faces are barely tested. No measured case had a halogen, a precursor or a large ligand, or was on Mo or a silicide.", "That check is of clean faces. Among spectators only two values were checked, water's binding among O on Ru and CO's barrier to burning among O on Rh (with 0.44 of a layer, against the measured 0.5), and the mean absolute error was 0.18 eV (20% of the mean size) in rev-vdW-DF2, 0.33 (37%) in r²SCAN+rVV10, 0.18 (21%) in optB88-vdW and 0.27 (30%) in RPBE. These are too few for a pass.", "A lower arrangement may exist. A fragment that is no step's reactant has seldom had such a start.", "Of 161 random states and tops on covered faces, a search twice as long from another seed found one lower by over 0.1 eV for 29 (18%), by 1.12 eV at most, and only a higher one for 25. It found one for 1 of the 2 that had none.", "In 14 random cases with no spin in the narrower cells, VASP's r²SCAN+rVV10 gave the saddles' heights over their two ends within 0.008 eV of this program's on average (1.0% of their mean size), and 0.04 eV at worst."], "outcome": "The top is a saddle that was converged on DFT's forces, with a negative curvature along its mode. DFT relaxations from its two sides gave the structures before and after it. Those could stop at 0.05 eV/Å, so either may be a shelf and no true minimum.", "top_above_the_reactants_eV": {"covered": {"rev-vdW-DF2": 0.92, "r²SCAN+rVV10": 1.28, "optB88-vdW": 0.83, "RPBE": 0.6, "range": "0.68 eV, 75% of their mean size (0.45 eV without RPBE)"}, "clean": {"rev-vdW-DF2": 0.3, "r²SCAN+rVV10": 0.39, "optB88-vdW": 0.26, "RPBE": 0.27}}, "top_above_the_free_molecule_eV": {"covered": {"rev-vdW-DF2": -1.27, "r²SCAN+rVV10": -1.12, "optB88-vdW": -1.39, "RPBE": -0.54, "range": "0.85 eV, 79% of their mean size (0.27 eV without RPBE)", "signs": "agree"}, "clean": {"rev-vdW-DF2": -1.74, "r²SCAN+rVV10": -1.85, "optB88-vdW": -1.74, "RPBE": -0.92}}, "top_above_the_products_eV": {"covered": {"rev-vdW-DF2": 2.17, "r²SCAN+rVV10": 2.07, "optB88-vdW": 2.25, "RPBE": 2.5, "range": "0.43 eV, 19% of their mean size (0.18 eV without RPBE)"}, "clean": {"rev-vdW-DF2": 2.72, "r²SCAN+rVV10": 2.93, "optB88-vdW": 2.72, "RPBE": 2.76}}, "reaction_energy_eV": {"covered": {"rev-vdW-DF2": -1.25, "r²SCAN+rVV10": -0.79, "optB88-vdW": -1.42, "RPBE": -1.9, "range": "1.11 eV, 83% of their mean size (0.63 eV without RPBE)", "signs": "agree"}, "clean": {"rev-vdW-DF2": -2.42, "r²SCAN+rVV10": -2.54, "optB88-vdW": -2.46, "RPBE": -2.49}}, "rise_of_the_top_from_the_clean_face_eV": {"rev-vdW-DF2": 0.48, "r²SCAN+rVV10": 0.74, "optB88-vdW": 0.34, "RPBE": 0.38, "range": "0.40 eV, 82% of their mean size (0.40 eV without RPBE)", "signs": "agree"}, "rates": {"about": "By transition-state theory, at kT/h over the highest in free energy of the top and the two sides, with no tunnelling, diffusion or count of equivalent paths. Where two fragments meet, a constant is per site, and is to be multiplied by both coverages. The adsorbate's atoms vibrate harmonically on a rigid slab, with imaginary modes and those under 50 cm⁻¹ raised to that, which understates the entropy of what is loosely bound. They leave out the layer's own vibrations and the entropy of its arrangements.", "°C": [200, 300, 400], "forward": {"rev-vdW-DF2_zero_point_change_to_the_top_eV": -0.15, "rev-vdW-DF2_prefactor_over_the_top_at_300_°C_per_s": "1.4e+13", "log10_rate_constant_per_s": {"rev-vdW-DF2": [4.8, 6.4, 7.5], "r²SCAN+rVV10": [0.9, 3.2, 4.8], "optB88-vdW": [5.7, 7.1, 8.1], "RPBE": [8.2, 9.2, 9.9], "range": [7.3, 6.0, 5.1], "range_without_RPBE": [4.8, 3.9, 3.3]}}, "backward": {"rev-vdW-DF2_zero_point_change_to_the_top_eV": -0.06, "rev-vdW-DF2_prefactor_over_the_top_at_300_°C_per_s": "6.9e+12", "log10_rate_constant_per_s": {"rev-vdW-DF2": [-9.7, -5.7, -2.9], "r²SCAN+rVV10": [-8.6, -4.8, -2.2], "optB88-vdW": [-10.5, -6.4, -3.5], "RPBE": [-13.2, -8.6, -5.4], "range": [4.6, 3.8, 3.2], "range_without_RPBE": [1.9, 1.6, 1.3]}}, "from_the_gas": {"about": "Of an ideal gas that is trapped at every collision, and then either leaves or takes this step, on 15 sites a nm². It assumes a free way to where the path begins, which may be a ready hole in the layer, so the real chance may be orders of magnitude lower.", "collisions_per_site_and_s_at_10_Pa": [14000.0, 13000.0, 12000.0], "log10_chance_per_collision_if_the_way_in_is_free": {"rev-vdW-DF2": [0.0, 0.0, 0.0], "r²SCAN+rVV10": [0.0, 0.0, 0.0], "optB88-vdW": [0.0, 0.0, 0.0], "RPBE": [0.0, -0.1, -0.3], "range": [0.0, 0.1, 0.3], "range_without_RPBE": [0.0, 0.0, 0.0]}}}, "in_rev-vdW-DF2": {"apart": {"N2H4*": "N to 1 Ru (×2)", "NH2*": "N to 2 Ru"}, "along_the_path": {"before": {"eV_against_the_top_on_the_structures_mesh": -0.87, "parting_N1–N4_Å": 1.46, "bonded": "N to 1 Ru (×2)"}, "top": {"eV_against_the_top_on_the_structures_mesh": 0.0, "parting_N1–N4_Å": 2.17, "bonded": "N to 1 Ru (×2)"}, "after": {"eV_against_the_top_on_the_structures_mesh": -0.29, "parting_N1–N4_Å": 2.81, "bonded": "N to 1 Ru (×2)"}}, "at_the_top": {"bonds_to_the_slab_Å": {"N1–Ru(s)": [1.97], "N4–Ru(s)": [1.96]}, "own_bonds_Å": {"N1–H2": 1.03, "N1–H3": 1.03, "N4–H5": 1.02, "N4–H6": 1.03}, "bader_charge_e": -0.06, "bader_charges_e": {"N1": -0.87, "H2": 0.4, "H3": 0.45, "N4": -0.84, "H5": 0.4, "H6": 0.4}, "work_function_eV": {"the_layer_alone": 6.38, "with_it": 5.82}, "wavenumbers_cm-1": "250i 160 195 239 476 490 515 556 621 697 730 781 1409 1461 3248 3351 3430 3474", "to_the_nearest_spectators_Å": ["H3–O(l) 1.86", "N1–O(l) 2.68", "N4–O(l) 2.74"], "structure_Å": "N1 0.00 0.00 1.58; H2 0.48 -0.30 2.44; H3 -1.01 -0.19 1.57; N4 -0.27 2.16 1.57; H5 -1.29 2.04 1.59; H6 0.09 2.54 2.44; Ru(s) 0.98 -0.05 -0.13; Ru(s) 0.69 2.49 -0.11; O(l) -2.31 -0.38 0.25; O(l) 2.21 -1.30 0.80; O(l) 1.60 4.01 0.83"}}, "doubts": ["The barrier to getting through the layer from the gas has no estimate here, and may be what limits this step."], "run_times": ["a search for a fragment's layers with the learned potential PET-MAD (112 atoms): 3,385 s on 16 vCPUs (AMD EPYC).", "anneals by molecular dynamics, and relaxations with a learned potential, and not DFT (92 atoms): 122 s on one shared H100.", "relaxations with a learned potential, and not DFT (92 atoms): 2 s on one shared H100.", "rev-vdW-DF2 relaxation of a slab in our DFT code, 5 runs (92 atoms): 61 to 155 s each on 16 vCPUs (AMD EPYC, Intel Xeon).", "rev-vdW-DF2 single point on a slab in our DFT code, with a search for lower electronic states, 3 runs (92 to 98 atoms): 49 to 1,359 s each on 16 vCPUs (AMD EPYC, Intel Xeon).", "a search for a fragment's poses with the learned potential PET-MAD (86 atoms): 300 s on 16 vCPUs (Intel Xeon).", "a search for a step's saddles with the learned potential PET-MAD, 2 runs (86 to 98 atoms): 922 to 1,268 s each on 16 vCPUs (AMD EPYC, Intel Xeon).", "a search for a fragment's poses among spectators with the learned potential PET-MAD (98 atoms): 305 s on 16 vCPUs (AMD EPYC).", "rev-vdW-DF2 search for a saddle and its ends in our DFT code, with the learned potential PET-MAD choosing the steps (98 atoms): 1,353 s on 16 vCPUs (Intel Xeon).", "r²SCAN+rVV10 single point on a slab in our DFT code, with a search for lower electronic states, 2 runs (92 to 98 atoms): 274 to 301 s each on 16 vCPUs (AMD EPYC, Intel Xeon).", "optB88-vdW single point on a slab in our DFT code, with a search for lower electronic states, 2 runs (92 to 98 atoms): 60 to 114 s each on 16 vCPUs (AMD EPYC).", "RPBE single point on a slab in our DFT code, with a search for lower electronic states, 2 runs (92 to 98 atoms): 83 to 144 s each on 16 vCPUs (AMD EPYC, Intel Xeon).", "rev-vdW-DF2 force constants of an adsorbate by finite differences in our DFT code (98 atoms): 3,504 s on 16 vCPUs (Intel Xeon)."]}